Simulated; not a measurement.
{"material": "amorphous SiO₂/largely crystalline HfO₂ with an oxide layer of 50% Al and 50% Ra", "family": "dipole layers between amorphous silica and largely crystalline hafnia", "design": {"dopant": "Ra", "codopant": "Al", "share": 50}, "added_cations_1e14_per_cm2": {"Al": 3.63, "Ra": 3.63}, "method": "Learned potentials made this structure. NEP89 quenched the two films, and PET-MAD relaxed them, and then, with every mass set to 25 u, melted the middle of the stack at 5000 K, held it at 3200 K for 4.5 ps, cooled it to 1400 K in 9 ps and then to 100 K, and relaxed it. r²SCAN at 500 eV (PAW, Γ point, dipole correction) then relaxed it for up to 12 steps, towards 0.12 eV/Å. Atoms tagged 0 stayed where the potentials put them, and those tagged 2 moved as one body. The undoped stacks' and crystalline oxides' values were calculated beforehand in the DFT code, with the same PAW files. A threshold shift is the vacuum step of a blank, which is the same stack with a layer of HfO₂, less this stack's.", "check_against_measurements": "This method missed its check: for six elements, differences between mean shifts were 0.32 V off, where 0.25 was allowed and predicting no change gives 0.44. That supports a large change's direction, and not its size. The other quantities are unchecked. Measured with Al alone, in other stacks: +40 mV for each 10¹⁴/cm² (Suarez-Segovia et al., IEEE Electron Device Letters), and +0.12 V for 0.56 nm of its oxide (Zheng et al., IEEE Transactions on Electron Devices, 2022). No measured shift was compared for Ra.", "limits": "There is no silicon channel, gate metal or fixed charge, and the layer was put at the interface by hand. The potentials have no explicit long-range electrostatics. PET-MAD's energies favour large dipoles more than r²SCAN's do, so it probably exaggerates differences between layers. The slab's free faces can set its gap. The melt's height is fixed by an assumed volume for each oxide, which the added thickness mostly repeats.", "note": "This is one small glass. Its step scatters from glass to glass by 0.6 to 1.2 V, depending on the layer, so only the mean of many is a prediction. A state's shares are as the DFT code divides it among the atoms, and another division would give other shares.", "zero_of_the_shifts": "The blank only adds HfO₂ to HfO₂, which should shift nothing, yet its vacuum step lies 0.26 ± 0.05 V from that of the stack with no layer, for an unknown cause. So the zero of these shifts is unsure by about that much, and those from the blank were mostly more negative than the measured ones.", "threshold_shift_of_all_cells_V": {"mean": -0.494, "standard_error": 0.077, "cells": 127, "mean_from_the_stack_with_no_layer": -0.227}, "r2SCAN": {"vacuum_step_hafnia_less_silica_eV": -0.196, "slab_gap_eV": 4.065, "highest_filled_state_shares": {"Si": 0.0, "O": 0.95, "Hf": 0.04, "Al": 0.01, "Ra": 0.0}, "lowest_empty_state_shares": {"Si": 0.12, "O": 0.62, "Hf": 0.14, "Al": 0.06, "Ra": 0.06}, "threshold_shift_V": -1.051, "largest_force_left_eV_per_angstrom": 0.098, "dopants": {"Al": {"effective_coordination_number": 4.19, "oxygen_bond_angstrom": 1.81, "share_of_its_oxygens_on_Si": 0.44, "share_of_its_oxygens_on_Hf": 0.61}, "Ra": {"effective_coordination_number": 5.86, "oxygen_bond_angstrom": 2.838, "share_of_its_oxygens_on_Si": 0.21, "share_of_its_oxygens_on_Hf": 0.89}}, "Si_O_Si_bridges": 43, "oxygens_on_one_Si": 10, "O_O_bonds": 0}, "structure_from_the_learned_potentials": {"cell_angstrom": [10.5, 10.5, 29.0], "elements": "Si O O O O O O Si O Si O O Si O Si Si O O O O O O O Si O Si Si Si O Si O O Si O Si O O O Si Si O O O O O O Si Si O O O O O O Si Si O O O O O Si Si O O O O Si O Si O Si Hf O O Hf O O Hf Hf Hf O O Hf O O Hf O O O O O O Hf Hf O O Hf O O O O O O O O Hf O O Hf O O Hf Hf O O Hf O O O O O O Hf O Hf O O O Hf O O O Hf Hf Hf Hf O O O O O Hf Hf O Al Al O O O Al Ra O Ra O O Al Ra Ra O O O", "tags": "111010101010111010011001010101100011111010010110000111001101001101000001211112221112221121212212111211121112221221221211222121111212212121212222111111111111111111", "positions_angstrom": [[8.038, 4.102, 11.76], [3.886, 9.935, 10.09], [4.201, 1.412, 12.019], [4.388, 4.452, 6.012], [2.456, 8.506, 11.682], [7.135, 4.186, 5.944], [9.739, 4.024, 11.686], [8.097, 5.47, 6.32], [7.124, 2.962, 12.442], [2.338, 1.19, 5.756], [6.393, 1.15, 9.776], [5.652, 2.505, 7.389], [5.679, 7.61, 9.562], [6.867, 6.538, 9.874], [7.581, 7.017, 12.963], [0.326, 8.301, 8.381], [10.49, 9.498, 11.953], [5.387, 7.601, 7.989], [7.51, 8.94, 6.922], [8.536, 10.196, 10.431], [4.442, 8.403, 14.39], [2.685, 3.723, 7.724], [7.8, 0.941, 7.513], [0.473, 2.917, 11.02], [9.202, 10.196, 5.367], [6.946, 10.333, 10.616], [0.176, 9.542, 5.698], [1.854, 7.52, 12.792], [9.549, 5.746, 5.619], [3.445, 0.87, 10.66], [7.888, 7.411, 14.486], [5.148, 8.707, 5.727], [6.307, 1.23, 8.161], [0.181, 9.492, 7.313], [3.032, 8.543, 10.171], [0.694, 6.561, 12.245], [9.809, 8.156, 9.624], [4.175, 7.377, 10.144], [7.312, 5.222, 9.037], [5.132, 10.328, 5.984], [7.918, 5.432, 12.678], [1.743, 5.409, 5.784], [5.978, 4.854, 8.225], [1.593, 3.669, 11.896], [0.517, 6.892, 7.591], [3.49, 1.953, 9.464], [4.695, 6.973, 13.679], [0.481, 6.482, 6.017], [0.49, 7.967, 5.231], [2.345, 2.781, 5.298], [3.814, 0.568, 5.438], [8.388, 7.945, 11.898], [1.828, 8.5, 9.103], [1.559, 8.325, 14.15], [2.765, 4.144, 6.154], [6.256, 7.944, 6.659], [7.701, 4.152, 10.183], [5.948, 7.128, 12.67], [8.501, 5.274, 7.895], [0.94, 4.976, 14.471], [6.557, 0.323, 5.321], [7.849, 10.387, 6.252], [9.32, 8.896, 10.988], [10.259, 1.626, 11.723], [1.267, 0.123, 5.126], [0.936, 2.698, 9.468], [5.297, 0.058, 7.609], [2.272, 2.344, 8.469], [1.971, 1.234, 7.339], [5.749, 4.013, 6.835], [7.004, 6.656, 6.04], [0.768, 0.404, 12.121], [10.024, 2.127, 23.438], [4.713, 0.3, 20.03], [1.647, 5.754, 18.243], [8.587, 0.446, 18.383], [2.183, 2.116, 18.302], [3.627, 3.876, 23.865], [2.184, 7.375, 22.343], [4.775, 5.624, 23.431], [0.465, 6.105, 19.839], [3.145, 10.427, 15.656], [4.77, 1.571, 17.861], [10.023, 5.626, 23.447], [6.024, 5.625, 21.846], [6.066, 0.374, 23.813], [5.841, 1.993, 19.614], [7.272, 0.397, 20.189], [8.875, 7.378, 23.874], [1.892, 0.63, 10.988], [8.878, 0.383, 23.873], [2.076, 7.55, 20.22], [8.876, 3.875, 23.869], [4.773, 9.122, 23.437], [0.802, 1.907, 19.766], [0.774, 9.12, 21.862], [1.486, 0.716, 13.527], [5.946, 5.472, 19.705], [4.648, 3.667, 19.761], [0.818, 3.878, 23.812], [6.748, 7.324, 20.134], [1.636, 3.884, 20.187], [4.854, 5.701, 14.679], [3.302, 9.123, 22.049], [8.829, 4.09, 16.364], [5.417, 1.462, 14.265], [3.03, 4.129, 18.678], [8.554, 2.128, 22.05], [0.818, 0.376, 23.812], [7.44, 7.377, 22.34], [7.282, 2.049, 18.124], [3.626, 7.374, 23.864], [10.025, 9.126, 23.449], [2.934, 7.483, 18.276], [8.553, 9.129, 22.062], [3.298, 5.625, 22.048], [8.36, 3.856, 18.304], [0.781, 2.126, 21.856], [3.458, 4.326, 16.762], [2.061, 0.294, 20.217], [0.772, 5.629, 21.86], [3.305, 2.124, 22.055], [6.067, 3.881, 23.812], [2.882, 5.122, 15.109], [3.627, 0.373, 23.868], [3.386, 0.28, 18.504], [1.878, 9.246, 18.201], [7.22, 3.806, 20.186], [10.188, 0.1, 19.569], [7.441, 0.378, 22.345], [9.834, 2.396, 18.511], [8.552, 5.628, 22.059], [6.066, 7.371, 23.808], [6.08, 9.191, 19.669], [7.438, 3.878, 22.34], [3.376, 1.286, 14.156], [4.773, 2.125, 23.444], [4.155, 6.01, 18.982], [6.027, 2.131, 21.861], [3.028, 3.128, 14.55], [0.817, 7.377, 23.821], [6.027, 9.121, 21.855], [2.189, 3.874, 22.339], [2.19, 0.374, 22.341], [2.776, 7.195, 16.224], [0.636, 4.902, 12.721], [5.96, 1.638, 12.598], [6.635, 0.118, 12.158], [6.743, 5.094, 17.927], [9.444, 5.292, 18.996], [2.888, 8.705, 15.245], [9.715, 6.712, 16.369], [6.3, 8.988, 10.07], [6.714, 9.743, 15.5], [10.218, 7.843, 19.36], [4.492, 8.869, 18.346], [0.835, 9.184, 19.832], [0.132, 2.218, 15.768], [6.159, 3.677, 15.744], [7.31, 9.383, 18.092], [3.161, 6.49, 13.164], [9.036, 0.33, 16.477]]}, "structure_after_r2SCAN": {"cell_angstrom": [10.5, 10.5, 29.0], "elements": "Si O O O O O O Si O Si O O Si O Si Si O O O O O O O Si O Si Si Si O Si O O Si O Si O O O Si Si O O O O O O Si Si O O O O O O Si Si O O O O O Si Si O O O O Si O Si O Si Hf O O Hf O O Hf Hf Hf O O Hf O O Hf O O O O O O Hf Hf O O Hf O O O O O O O O Hf O O Hf O O Hf Hf O O Hf O O O O O O Hf O Hf O O O Hf O O O Hf Hf Hf Hf O O O O O Hf Hf O Al Al O O O Al Ra O Ra O O Al Ra Ra O O O", "tags": "111010101010111010011001010101100011111010010110000111001101001101000001211112221112221121212212111211121112221221221211222121111212212121212222111111111111111111", "positions_angstrom": [[8.067, 4.036, 11.716], [3.905, 9.911, 10.039], [4.241, 1.35, 11.97], [4.388, 4.452, 6.012], [2.447, 8.5, 11.648], [7.135, 4.186, 5.944], [9.764, 3.968, 11.627], [8.097, 5.47, 6.32], [7.168, 2.884, 12.398], [2.338, 1.19, 5.756], [6.41, 1.134, 9.767], [5.652, 2.505, 7.389], [5.686, 7.595, 9.564], [6.872, 6.518, 9.86], [7.594, 6.956, 12.89], [0.326, 8.301, 8.381], [10.498, 9.471, 11.928], [5.387, 7.601, 7.989], [7.51, 8.94, 6.922], [8.57, 10.179, 10.378], [4.49, 8.305, 14.334], [2.685, 3.723, 7.724], [7.8, 0.941, 7.513], [0.492, 2.884, 10.993], [9.202, 10.196, 5.367], [6.985, 10.309, 10.588], [0.176, 9.542, 5.698], [1.881, 7.476, 12.753], [9.549, 5.746, 5.619], [3.465, 0.843, 10.62], [7.925, 7.336, 14.394], [5.148, 8.707, 5.727], [6.307, 1.23, 8.161], [0.181, 9.492, 7.313], [3.038, 8.531, 10.149], [0.717, 6.523, 12.194], [9.813, 8.129, 9.604], [4.182, 7.362, 10.133], [7.317, 5.2, 9.04], [5.132, 10.328, 5.984], [7.95, 5.388, 12.574], [1.743, 5.409, 5.784], [5.978, 4.854, 8.225], [1.639, 3.656, 11.808], [0.517, 6.892, 7.591], [3.506, 1.948, 9.439], [4.726, 6.886, 13.592], [0.481, 6.482, 6.017], [0.49, 7.967, 5.231], [2.345, 2.781, 5.298], [3.814, 0.568, 5.438], [8.39, 7.906, 11.829], [1.836, 8.494, 9.074], [1.604, 8.268, 14.117], [2.765, 4.144, 6.154], [6.256, 7.944, 6.659], [7.702, 4.096, 10.141], [5.968, 7.067, 12.568], [8.501, 5.274, 7.895], [1.013, 4.876, 14.402], [6.557, 0.323, 5.321], [7.849, 10.387, 6.252], [9.331, 8.874, 10.968], [10.314, 1.587, 11.711], [1.267, 0.123, 5.126], [0.924, 2.671, 9.426], [5.297, 0.058, 7.609], [2.272, 2.344, 8.469], [1.971, 1.234, 7.339], [5.749, 4.013, 6.835], [7.004, 6.656, 6.04], [0.821, 0.355, 12.079], [10.077, 1.974, 23.32], [4.784, 0.163, 19.881], [1.721, 5.593, 18.137], [8.65, 0.327, 18.267], [2.181, 1.971, 18.153], [3.679, 3.723, 23.747], [2.236, 7.222, 22.225], [4.827, 5.471, 23.313], [0.517, 5.944, 19.719], [3.206, 10.316, 15.658], [4.751, 1.562, 17.783], [10.075, 5.474, 23.329], [6.077, 5.472, 21.728], [6.119, 0.221, 23.694], [5.906, 1.866, 19.509], [7.33, 0.257, 20.082], [8.927, 7.225, 23.755], [1.905, 0.588, 10.906], [8.93, 0.23, 23.755], [2.139, 7.401, 20.108], [8.928, 3.722, 23.75], [4.826, 8.969, 23.319], [0.852, 1.754, 19.648], [0.826, 8.967, 21.743], [1.58, 0.624, 13.462], [6.014, 5.333, 19.593], [4.714, 3.546, 19.7], [0.87, 3.725, 23.693], [6.823, 7.183, 20.018], [1.719, 3.725, 20.08], [4.896, 5.576, 14.534], [3.354, 8.97, 21.931], [8.883, 3.913, 16.259], [5.476, 1.323, 14.212], [3.117, 3.969, 18.583], [8.606, 1.975, 21.931], [0.87, 0.224, 23.693], [7.492, 7.224, 22.222], [7.308, 1.912, 17.999], [3.678, 7.222, 23.746], [10.078, 8.973, 23.33], [3.004, 7.326, 18.184], [8.605, 8.976, 21.944], [3.351, 5.472, 21.93], [8.415, 3.717, 18.164], [0.833, 1.973, 21.738], [3.546, 4.246, 16.682], [2.133, 0.147, 20.091], [0.825, 5.476, 21.742], [3.357, 1.971, 21.937], [6.12, 3.728, 23.694], [2.962, 5.029, 15.042], [3.679, 0.22, 23.75], [3.449, 0.145, 18.367], [1.941, 9.096, 18.088], [7.286, 3.661, 20.08], [10.264, -0.058, 19.444], [7.493, 0.225, 22.227], [9.849, 2.246, 18.467], [8.604, 5.475, 21.94], [6.118, 7.218, 23.689], [6.154, 9.044, 19.531], [7.49, 3.725, 22.222], [3.454, 1.164, 14.144], [4.826, 1.972, 23.326], [4.216, 5.869, 18.897], [6.08, 1.978, 21.743], [3.116, 2.998, 14.511], [0.869, 7.224, 23.703], [6.08, 8.968, 21.736], [2.241, 3.722, 22.221], [2.242, 0.221, 22.222], [2.85, 7.051, 16.129], [0.697, 4.867, 12.674], [5.995, 1.568, 12.563], [6.69, 0.058, 12.131], [6.794, 4.964, 17.83], [9.519, 5.158, 18.827], [2.949, 8.596, 15.211], [9.755, 6.564, 16.316], [6.329, 8.978, 10.021], [6.813, 9.611, 15.393], [10.296, 7.688, 19.241], [4.551, 8.724, 18.226], [0.902, 9.033, 19.706], [0.283, 2.114, 15.772], [6.132, 3.474, 15.733], [7.359, 9.265, 17.974], [3.192, 6.446, 13.051], [9.117, 0.223, 16.387]]}, "run_times": ["melt and quench of 2 cells with the learned potential PET-MAD, 64 runs (162 atoms): 1,942 to 4,843 s each on 4 vCPUs (AMD EPYC, Intel Xeon).", "r²SCAN relaxation, 128 runs (162 atoms): 213 to 3,487 s each on 16 vCPUs (AMD EPYC, Intel Xeon).", "HSE06 single point, 4 runs (162 atoms): 489 to 642 s each on 16 vCPUs (AMD EPYC)."]}